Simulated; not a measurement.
{"series": "The ions of Ni(CO)₄₋ₙ(PF3)ₙ, in the gas", "what_changes": "the number of CO ligands that PF3 replaces, n", "about": "These values are gathered from the members' own records, and the series may have further members that aren't given here. A pair of members is compared in the methods that have both. The methods disagree on it if two put it in opposite orders, each by more than any stated margin, and it's otherwise too close to tell if one is within that margin. Signs are counted likewise. A percentage is null where the mean size is within the margin. Agreement between methods doesn't show that they're right.", "quantities": [{"quantity": "the vertical ionisation energy, in eV", "methods_and_checks": ["Single points in PySCF, in a triple-zeta basis with diffuse functions (quadruple zeta for CCSD(T)), on ωB97X-D3(BJ) structures, with a shared spin–orbit shift and, unless the value is vertical, zero-point energy. A member may never have been made. The check that follows covers only the members that are marked as within it. On 24 measured vertical ionisation energies of transition metals' compounds (d⁰ and d¹⁰ halides and oxides, metallocenes and two carbonyls), ωB97M-V is off by a mean of 0.22 eV (2.3%), which passes the limit of 5% that was set beforehand, as do its trends."], "members": [{"member": "Ni(CO)4", "note": "ωB97M-V is 0.55 eV from CCSD(T) for this value, so the main value is unsure. CCSD(T) is unsure, since its triples move it by 1.01 eV for this value. Its own record has more doubts.", "ωB97M-V": 8.4, "PBE0-D3(BJ)": 8.58, "r²SCAN-D4": 9.11, "B2GP-PLYP-D3(BJ)": 10.58, "CCSD(T)": 8.95}, {"member": "Ni(CO)3(PF3)", "note": "The double hybrid lies 1.59 eV outside the other functionals' range for this value. Either side may be wrong, as where one determinant describes a species badly.", "ωB97M-V": 8.64, "PBE0-D3(BJ)": 8.74, "r²SCAN-D4": 9.11, "B2GP-PLYP-D3(BJ)": 10.7}, {"member": "Ni(PF3)4", "note": "The double hybrid lies 1.76 eV outside the other functionals' range for this value. Either side may be wrong, as where one determinant describes a species badly.", "ωB97M-V": 9.34, "PBE0-D3(BJ)": 9.29, "r²SCAN-D4": 9.45, "B2GP-PLYP-D3(BJ)": 11.21}], "agreement": {"margin": 0.05, "all methods": {"on_each_member's_sign": {"agree": 3, "disagree": 0}, "on_each_pair's_order": {"agree": 2, "disagree": 0, "too_close_to_tell": 1}}, "PBE0-D3(BJ) against ωB97M-V": {"on_each_member's_sign": {"agree": 3, "disagree": 0}, "on_each_pair's_order": {"agree": 3, "disagree": 0}, "mean_difference": 0.0767, "mean_absolute_difference_as_percent_of_the_mean_size": 1.3, "mean_absolute_difference_in_changes_between_members_as_percent_of_their_mean_size": 24.5}, "r²SCAN-D4 against ωB97M-V": {"on_each_member's_sign": {"agree": 3, "disagree": 0}, "on_each_pair's_order": {"agree": 2, "disagree": 0, "too_close_to_tell": 1}, "mean_difference": 0.43, "mean_absolute_difference_as_percent_of_the_mean_size": 4.9, "mean_absolute_difference_in_changes_between_members_as_percent_of_their_mean_size": 63.8}, "B2GP-PLYP-D3(BJ) against ωB97M-V": {"on_each_member's_sign": {"agree": 3, "disagree": 0}, "on_each_pair's_order": {"agree": 3, "disagree": 0}, "mean_difference": 2.04, "mean_absolute_difference_as_percent_of_the_mean_size": 23.2, "mean_absolute_difference_in_changes_between_members_as_percent_of_their_mean_size": 33.0}}}, {"quantity": "the adiabatic ionisation energy, in eV", "methods_and_checks": ["Single points in PySCF, in a triple-zeta basis with diffuse functions (quadruple zeta for CCSD(T)), on ωB97X-D3(BJ) structures, with a shared spin–orbit shift and, unless the value is vertical, zero-point energy. A member may never have been made. Each ion has the lowest form that any start reached. Other isomers weren't searched for, and may lie lower. The check that follows covers only the members that are marked as within it. On 23 measured adiabatic ionisation energies of transition metals' compounds (small oxides, carbonyls, Cp compounds and three monofluorides), ωB97M-V is off by a mean of 0.22 eV (2.9%), which passes the limit of 5% that was set beforehand, as do its trends."], "members": [{"member": "Ni(CO)4", "note": "It's within the check. ωB97M-V's adiabatic ionisation energy is 0.58 eV (7%) below the measured value that our check had for this molecule. CCSD(T) is within 0.27 eV of it. ωB97M-V is 0.85 eV from CCSD(T) for this value, so the main value is unsure. Its own record has more doubts.", "ωB97M-V": 7.74, "PBE0-D3(BJ)": 8.07, "r²SCAN-D4": 8.9, "B2GP-PLYP-D3(BJ)": 10.26, "CCSD(T)": 8.59}, {"member": "Ni(CO)3(PF3)", "note": "The double hybrid lies 1.45 eV outside the other functionals' range for this value. Either side may be wrong, as where one determinant describes a species badly.", "ωB97M-V": 7.92, "PBE0-D3(BJ)": 8.13, "r²SCAN-D4": 8.77, "B2GP-PLYP-D3(BJ)": 10.22}, {"member": "Ni(PF3)4", "note": "The double hybrid lies 1.51 eV outside the other functionals' range for this value. Either side may be wrong, as where one determinant describes a species badly.", "ωB97M-V": 8.3, "PBE0-D3(BJ)": 8.28, "r²SCAN-D4": 8.72, "B2GP-PLYP-D3(BJ)": 10.23}], "agreement": {"margin": 0.05, "all methods": {"on_each_member's_sign": {"agree": 3, "disagree": 0}, "on_each_pair's_order": {"agree": 0, "disagree": 2, "too_close_to_tell": 1}}, "PBE0-D3(BJ) against ωB97M-V": {"on_each_member's_sign": {"agree": 3, "disagree": 0}, "on_each_pair's_order": {"agree": 3, "disagree": 0}, "mean_difference": 0.173, "mean_absolute_difference_as_percent_of_the_mean_size": 2.3, "mean_absolute_difference_in_changes_between_members_as_percent_of_their_mean_size": 62.5}, "r²SCAN-D4 against ωB97M-V": {"on_each_member's_sign": {"agree": 3, "disagree": 0}, "on_each_pair's_order": {"agree": 0, "disagree": 2, "too_close_to_tell": 1}, "mean_difference": 0.81, "mean_absolute_difference_as_percent_of_the_mean_size": 10.1, "mean_absolute_difference_in_changes_between_members_as_percent_of_their_mean_size": 132.1}, "B2GP-PLYP-D3(BJ) against ωB97M-V": {"on_each_member's_sign": {"agree": 3, "disagree": 0}, "on_each_pair's_order": {"agree": 0, "disagree": 0, "too_close_to_tell": 3}, "mean_difference": 2.25, "mean_absolute_difference_as_percent_of_the_mean_size": 28.2, "mean_absolute_difference_in_changes_between_members_as_percent_of_their_mean_size": 105.4}}}, {"quantity": "the adiabatic electron affinity, in eV", "methods_and_checks": ["Single points in PySCF, in a triple-zeta basis with diffuse functions (quadruple zeta for CCSD(T)), on ωB97X-D3(BJ) structures, with a shared spin–orbit shift and, unless the value is vertical, zero-point energy. A member may never have been made. Each ion has the lowest form that any start reached. Other isomers weren't searched for, and may lie lower. The check that follows covers only the members that are marked as within it. On 36 measured adiabatic electron affinities of transition metals' compounds (mostly oxides and carbonyls, with only two halides), ωB97M-V is off by a mean of 0.20 eV (9.8%), which passes the limit of 12% that was set beforehand, as do its trends."], "members": [{"member": "Ni(CO)4", "note": "It's within the check. In ωB97M-V the anion lies above the neutral and a free electron, so it's at best metastable. In the reference determinant of B2GP-PLYP-D3(BJ), Ni(CO)4⁻ is a mixture of spins (⟨S²⟩ is 0.96, against 0.75 for a pure doublet), which makes B2GP-PLYP-D3(BJ) less sure.", "ωB97M-V": -0.07, "PBE0-D3(BJ)": 0.28, "r²SCAN-D4": 0.49, "B2GP-PLYP-D3(BJ)": -0.46, "CCSD(T)": -0.13}, {"member": "Ni(CO)3(PF3)", "ωB97M-V": 0.13, "PBE0-D3(BJ)": 0.41, "r²SCAN-D4": 0.6, "B2GP-PLYP-D3(BJ)": 0.03}, {"member": "Ni(PF3)4", "ωB97M-V": 0.58, "PBE0-D3(BJ)": 0.71, "r²SCAN-D4": 0.82, "B2GP-PLYP-D3(BJ)": 0.55}], "agreement": {"margin": 0.05, "all methods": {"on_each_member's_sign": {"agree": 1, "disagree": 1, "too_close_to_tell": 1}, "on_each_pair's_order": {"agree": 3, "disagree": 0}}, "PBE0-D3(BJ) against ωB97M-V": {"on_each_member's_sign": {"agree": 2, "disagree": 1}, "on_each_pair's_order": {"agree": 3, "disagree": 0}, "mean_difference": 0.253, "mean_absolute_difference_as_percent_of_the_mean_size": 97.4, "mean_absolute_difference_in_changes_between_members_as_percent_of_their_mean_size": 33.8}, "r²SCAN-D4 against ωB97M-V": {"on_each_member's_sign": {"agree": 2, "disagree": 1}, "on_each_pair's_order": {"agree": 3, "disagree": 0}, "mean_difference": 0.423, "mean_absolute_difference_as_percent_of_the_mean_size": 162.8, "mean_absolute_difference_in_changes_between_members_as_percent_of_their_mean_size": 49.2}, "B2GP-PLYP-D3(BJ) against ωB97M-V": {"on_each_member's_sign": {"agree": 2, "disagree": 0, "too_close_to_tell": 1}, "on_each_pair's_order": {"agree": 3, "disagree": 0}, "mean_difference": -0.173, "mean_absolute_difference_as_percent_of_the_mean_size": 66.7, "mean_absolute_difference_in_changes_between_members_as_percent_of_their_mean_size": 55.4}}}, {"quantity": "the peak of the total cross section for ionisation by electrons, in Å²", "methods_and_checks": ["The binary-encounter-Bethe (BEB) model, on PySCF's Hartree–Fock orbitals with its threshold moved to DFT's ionisation energy, or on G₀W₀'s levels from ωB97X-D3(BJ). Both have core potentials beyond Ne. On 1 measured peak cross section of a transition metal's compound, BEB on Hartree–Fock's levels is off by 0.30 Å² (2.0%), but that is too few to judge."], "members": [{"member": "Ni(CO)4", "BEB on Hartree–Fock's levels": 13.4, "BEB on G₀W₀'s levels": 15.5}, {"member": "Ni(CO)3(PF3)", "BEB on Hartree–Fock's levels": 15.0, "BEB on G₀W₀'s levels": 18.4}, {"member": "Ni(PF3)4", "BEB on Hartree–Fock's levels": 22.1, "BEB on G₀W₀'s levels": 26.9}], "agreement": {"BEB on G₀W₀'s levels against BEB on Hartree–Fock's levels": {"on_each_member's_sign": {"agree": 3, "disagree": 0}, "on_each_pair's_order": {"agree": 3, "disagree": 0}, "mean_difference": 3.43, "mean_absolute_difference_as_percent_of_the_mean_size": 20.4, "mean_absolute_difference_in_changes_between_members_as_percent_of_their_mean_size": 31.0}}}, {"quantity": "the mean static electronic polarisability, in Å³", "methods_and_checks": ["ωB97M-V without its VV10 term, in PySCF, with all electrons in x2c-TZVPPall and diffuse functions. The polarisability is the electronic part alone, from the dipole in small static fields. The check that follows covers only the members that are marked as within it. On 16 measured polarisabilities (of hydrides, halides, three metallocenes and OsO4), ωB97M-V is off by a mean of 0.31 Å³ (3.6%), which passes the limit of 6% that was set beforehand, as do its trends."], "members": [{"member": "Ni(CO)4", "ωB97M-V": 12.9}, {"member": "Ni(CO)3(PF3)", "ωB97M-V": 14.2}, {"member": "Ni(PF3)4", "ωB97M-V": 18.1}]}]}